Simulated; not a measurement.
{"formula": "Ta4Mo3Pt", "space_group": "Pmmm", "property": "Bader charges", "method": {"name": "r²SCAN, with Bader's analysis of the density", "program": "our DFT code", "known_error": "In our tests on over 100 crystals, our DFT code's and VASP's mean charges of an element differed by 0.01 e in the median, and by about 0.3 e at most, in perchlorates, where our DFT code's match a calculation with all the electrons."}, "notes": ["Sites are numbered by element in the order of the structure's list, and are given only where an element's atoms differ by 0.05 e or more.", "A Bader charge is not an oxidation state: in a salt it's usually smaller, and in an alloy it also counts how the atoms share the space.", "Our own script averages the atoms' charges, and gives any maximum of the density on a bond between two like atoms of a non-metal or metalloid to those atoms.", "Electrons between the atoms, as in an electride, count as an atom's unless the density has a maximum there.", "The values leave out spin–orbit coupling."], "structure": {"cell": {"a": 3.257, "b": 4.539, "c": 8.993}, "sites": [["Ta", "1a", 0, 0, 0], ["Ta", "1c", 0, 0, 0.5], ["Ta", "2r", 0, 0.5, 0.2443], ["Mo", "1f", 0.5, 0.5, 0], ["Mo", "2s", 0.5, 0, 0.2571], ["Pt", "1h", 0.5, 0.5, 0.5]], "relaxed_in": "r²SCAN", "starting_structure": "a calculated one from the Alexandria database"}, "values": {"mean_charges_e": {"Ta": 0.83, "Mo": -0.54, "Pt": -1.71}, "charges_of_unlike_sites_e": {"Ta1": 0.66, "Ta2": 1.05, "Ta3": 0.81, "Mo1": -0.64, "Mo2": -0.48}, "mean_basin_volumes_Å3": {"Ta": 14.8, "Mo": 17.5, "Pt": 21.1}}, "ground_state": {"method": "r²SCAN", "program": "our DFT code", "energy_above_hull_meV_per_atom": 20, "magnetic_order": "none"}, "run_times": {"this_property": ["Our DFT code, r²SCAN single point with Bader charges (8 atoms, 640 k-points): 44 s on 4 vCPUs (AMD EPYC)."]}}